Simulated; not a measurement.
{"formula": "La2MgRh3Sn4", "space_group": "P-4m2", "property": "relaxed structure and formation energy", "method": {"name": "r²SCAN", "program": "dft", "known_error": "On alloys and other crystals with few anions or none in our tests, it missed measured formation enthalpies by 0.05 eV per atom and volumes by 1.5% on average. Its competing phases and elements may have used any of our builds. Put on one zero, their energies agreed within 0.13 meV per atom in nine of ten, but about one magnetic run in fifty ended in another state."}, "notes": ["A learned potential took the relaxation's first steps, and DFT finished it. No distortion of lower symmetry was looked for, except any that an order of spins or orbitals brings, so the crystal may be unstable against one.", "The values with spin–orbit coupling rest on a further run, with no atom moved. All the others leave it out.", "The hull is built from a list of measured and predicted phases of these elements, in the same method. Most of those were relaxed by a learned potential and then loosely by DFT, which in a few left the potential's cell as it was.", "In our tests the cohesive energies of 22 transition metals missed by 0.4 eV per atom on average, and a compound carries its elements' errors in proportion.", "The states at the Fermi level are averaged over about 0.1 eV.", "A label such as Rh1 counts that element's sites, in the structure's order.", "The formation energy is relative to double hcp La, hcp Mg, fcc Rh and grey Sn.", "Our list of phases has no other structure of this formula, so none was compared.", "r²SCAN puts grey tin, the reference for Sn, about 0.1 eV per atom too far below white tin, the metal (against the real difference in Mehl et al., arXiv:2010.07168). So a metal's formation energy can be about 0.1 eV too high for each Sn atom, as our fit to measured intermetallics also finds, with a wide scatter. That changes its energy above the hull only where elemental Sn is a competing phase."], "values": {"formation_energy_eV_per_atom": -0.737, "energy_above_hull_meV_per_atom": 63, "cohesive_energy_eV_per_atom": 4.63, "band_gap_eV": 0.0, "states_at_fermi_level_per_eV_per_atom": 0.63, "unenhanced_sommerfeld_coefficient_mJ_per_K2_per_mol_of_atoms": 1.48, "density_g_per_cm3": 7.92, "volume_Å3_per_atom": 22.76, "magnetic_order": "none", "formation_energy_with_spin_orbit_eV_per_atom": -0.737, "band_gap_with_spin_orbit_eV": 0.0, "states_at_fermi_level_with_spin_orbit_per_eV_per_atom": 0.63, "dimensions_of_bonding": 3, "is_polar": false, "nearest_neighbours_Å": {"Rh–Sn": 2.6, "Mg–Sn": 2.77, "La–Rh": 3.45}, "neighbours": {"La": "6 Rh (4 at 3.45 and 2 at 3.68 Å), 8 Sn (4 at 3.45 and 4 at 3.51 Å) and 2 Mg at 3.68 Å", "Mg": "4 Sn at 2.77 Å, 4 Rh at 3.19 Å and 4 La at 3.68 Å", "Rh1": "4 Sn at 2.77 Å, 4 Mg at 3.19 Å and 4 La at 3.68 Å", "Rh2": "5 Sn (1 at 2.60 and 4 at 2.65 Å) and 4 La at 3.45 Å", "Sn1 and Sn2": "4 Rh at 2.65 Å, 4 Sn at 3.19 Å and 4 La at 3.51 Å [distorted cuboctahedron]", "Sn3": "3 Rh (1 at 2.60 and 2 at 2.77 Å), 2 Mg at 2.77 Å and 4 La at 3.45 Å"}, "lowest_mixture_of_other_formulas": [{"formula": "LaRhSn2", "space_group": "Cmcm", "share_of_atoms": 0.609, "formation_energy_eV_per_atom": -0.844, "structure_is_from": "the Materials Project"}, {"formula": "Mg2Rh3Sn", "space_group": "P-3m1", "share_of_atoms": 0.235, "formation_energy_eV_per_atom": -0.664, "structure_is_from": "OQMD"}, {"formula": "LaRhSn", "space_group": "P-62m", "share_of_atoms": 0.091, "formation_energy_eV_per_atom": -0.937, "structure_is_from": "the Materials Project"}, {"formula": "La4Mg5Sn6", "space_group": "Cmc2_1", "share_of_atoms": 0.065, "formation_energy_eV_per_atom": -0.69, "structure_is_from": "Alexandria"}], "energy_above_that_mixture_meV_per_atom": 63}, "structure": {"cell": {"a": 4.514, "c": 11.172}, "sites": [["La", "2g", 0, 0.5, 0.2597], ["Mg", "1a", 0, 0, 0], ["Rh", "1b", 0.5, 0.5, 0], ["Rh", "2g", 0, 0.5, 0.6239], ["Sn", "1c", 0.5, 0.5, 0.5], ["Sn", "1d", 0, 0, 0.5], ["Sn", "2g", 0, 0.5, 0.8568]], "relaxed_in": "r²SCAN", "before_relaxation": {"source": "a calculated one from the Alexandria database", "space_group": "P-4m2", "cell": {"a": 4.522, "c": 11.28}, "sites": [["La", "2g", 0, 0.5, 0.2606], ["Mg", "1a", 0, 0, 0], ["Rh", "1b", 0.5, 0.5, 0], ["Rh", "2g", 0, 0.5, 0.626], ["Sn", "1c", 0.5, 0.5, 0.5], ["Sn", "1d", 0, 0, 0.5], ["Sn", "2g", 0, 0.5, 0.8572]]}}, "notes_on_the_results": {"notes": ["No lower state came from starting with parallel or opposed spins."]}, "run_times": {"relaxation_and_ground_state": ["The learned potential PET-MAD, first guess at the structure, which DFT may not use (10 atoms): 14 s on 4 vCPUs (AMD EPYC).", "r²SCAN single point, 8 runs: from 14 s (10 atoms, 144 k-points, spin-polarised, light settings) to 32 s (20 atoms, 72 k-points, spin-polarised, light settings) on 4 vCPUs, summing to 3.0 min.", "r²SCAN single point (20 atoms, 72 k-points, spin-polarised, light settings): 22 s on 16 vCPUs (AMD EPYC).", "r²SCAN relaxation, 2 runs (10 atoms, 5 steps): 11 s (196 k-points) and 17 s (384 k-points) on 16 vCPUs.", "r²SCAN single point with band energies (10 atoms, 196 k-points, bands at 121 k-points): 15 s on 16 vCPUs (AMD EPYC).", "r²SCAN single point with density of states (10 atoms, 147 k-points, 1,176-point k-mesh for the density of states): 11 s on 16 vCPUs (AMD EPYC).", "r²SCAN+SOC single point with density of states (10 atoms, 147 k-points, 1,176-point k-mesh for the density of states): 38 s on 16 vCPUs (AMD EPYC).", "Together these used 43 vCPU-minutes."]}}